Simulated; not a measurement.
{"formula": "Bi3O2(PO4)2", "space_group": "P-1", "property": "electric field gradients and quadrupole couplings", "method": {"name": "r²SCAN", "program": "dft", "known_error": "In our tests on 74 crystals, none a known magnet or with a U, 83 quadrupole couplings lay typically 10% from the measured ones, but small ones can be far off, and in four salts with nearly degenerate d orbitals Fe's Mössbauer splittings were mostly 1.6 to 3 times too large."}, "notes": ["The gradients are for atoms at rest. Vzz is the tensor's principal value of largest size. A coupling is the size of eQVzz/h, for the isotope's tabulated quadrupole moment Q (Stone, IAEA, INDC(NDS)-0833, 2021, and for Bi arXiv:2503.19488). A site's number counts its element's sites in the structure's order. The gradients are calculated with harder PAW data than usual, which can change the gradients at elements other than Bi by about a tenth.", "Spin–orbit coupling is left out, which can move the gradients at and beside Bi. In our tests it moved some heavy elements' by next to nothing, and Bi's in Bi₂Se₃ by over half.", "The gradients are those of the magnetic state, whose order, uneven filling of the orbitals or slight distortion can give a site a gradient or an asymmetry that the structure's symmetry forbids. Where it makes a site's atoms differ, the largest is given. An NQR line leaves out the hyperfine field of that order, which would split it.", "The remaining notes are on the crystal's structure and ground state.", "r²SCAN can choose the wrong magnetic order, or give one to a crystal that really has none."], "caution": "Some of these results are doubtful; see the notes after them.", "values": {"sites": {"Bi1": {"Vzz_1e21_V_per_m2": -30.1, "asymmetry": 0.55, "Vzz_axis": "at 25° to its shortest bond (to O)", "isotope": "209Bi", "quadrupole_coupling_size_MHz": 308, "highest_NQR_line_MHz": 50.0}, "Bi2": {"Vzz_1e21_V_per_m2": -48.9, "asymmetry": 0.5, "Vzz_axis": "at 28° to its shortest bond (to O)", "isotope": "209Bi", "quadrupole_coupling_size_MHz": 499, "highest_NQR_line_MHz": 81.5}, "Bi3": {"Vzz_1e21_V_per_m2": -24.6, "asymmetry": 0.25, "Vzz_axis": "at 29° to its shortest bond (to O)", "isotope": "209Bi", "quadrupole_coupling_size_MHz": 251, "highest_NQR_line_MHz": 41.6}, "P1": {"Vzz_1e21_V_per_m2": 1.12, "asymmetry": 0.96}, "P2": {"Vzz_1e21_V_per_m2": -1.62, "asymmetry": 0.24}, "O1": {"Vzz_1e21_V_per_m2": 9.09, "asymmetry": 0.74, "isotope": "17O", "quadrupole_coupling_size_MHz": 5.63, "highest_NQR_line_MHz": 1.55}, "O2": {"Vzz_1e21_V_per_m2": -6.81, "asymmetry": 0.77, "isotope": "17O", "quadrupole_coupling_size_MHz": 4.21, "highest_NQR_line_MHz": 1.16}, "O3": {"Vzz_1e21_V_per_m2": 8.11, "asymmetry": 0.87, "isotope": "17O", "quadrupole_coupling_size_MHz": 5.02, "highest_NQR_line_MHz": 1.36}, "O4": {"Vzz_1e21_V_per_m2": 8.38, "asymmetry": 0.45, "isotope": "17O", "quadrupole_coupling_size_MHz": 5.19, "highest_NQR_line_MHz": 1.5}, "O5": {"Vzz_1e21_V_per_m2": -11.5, "asymmetry": 0.92, "isotope": "17O", "quadrupole_coupling_size_MHz": 7.1, "highest_NQR_line_MHz": 1.9}, "O6": {"Vzz_1e21_V_per_m2": 9.24, "asymmetry": 0.78, "isotope": "17O", "quadrupole_coupling_size_MHz": 5.72, "highest_NQR_line_MHz": 1.57}, "O7": {"Vzz_1e21_V_per_m2": 7.53, "asymmetry": 0.64, "isotope": "17O", "quadrupole_coupling_size_MHz": 4.66, "highest_NQR_line_MHz": 1.31}, "O8": {"Vzz_1e21_V_per_m2": 8.5, "asymmetry": 0.67, "isotope": "17O", "quadrupole_coupling_size_MHz": 5.26, "highest_NQR_line_MHz": 1.47}, "O9": {"Vzz_1e21_V_per_m2": 9.11, "asymmetry": 0.64, "isotope": "17O", "quadrupole_coupling_size_MHz": 5.64, "highest_NQR_line_MHz": 1.58}, "O10": {"Vzz_1e21_V_per_m2": 9.02, "asymmetry": 0.66, "isotope": "17O", "quadrupole_coupling_size_MHz": 5.58, "highest_NQR_line_MHz": 1.56}}}, "structure": {"cell": {"a": 6.863, "b": 7.075, "c": 9.209, "alpha": 111.94, "beta": 106.88, "gamma": 90.74}, "sites": [["Bi", "2i", 0.1959, 0.3282, 0.4036], ["Bi", "2i", 0.2293, 0.105, 0.977], ["Bi", "2i", 0.2745, 0.7271, 0.1978], ["P", "2i", 0.2313, 0.4663, 0.7944], ["P", "2i", 0.3154, 0.8647, 0.5991], ["O", "2i", 0.0697, 0.4855, 0.6448], ["O", "2i", 0.1004, 0.9618, 0.1248], ["O", "2i", 0.1224, 0.3389, 0.8597], ["O", "2i", 0.134, 0.8832, 0.6657], ["O", "2i", 0.2134, 0.3831, 0.184], ["O", "2i", 0.2708, 0.9312, 0.4514], ["O", "2i", 0.3256, 0.6755, 0.9392], ["O", "2i", 0.3771, 0.6467, 0.5396], ["O", "2i", 0.3928, 0.3568, 0.7221], ["O", "2i", 0.504, -0.002, 0.746]], "relaxed_in": "r²SCAN", "starting_structure": "a calculated one from the Materials Project"}, "ground_state": {"method": "r²SCAN", "program": "dft", "energy_above_hull_meV_per_atom": 55, "magnetic_order": "antiferromagnetic"}, "notes_on_the_results": {"notes": ["By Löwdin's projections, Bi1's p orbital along the axis of Vzz holds 0.52 electrons, and the two across it 0.47 each on average; Bi2's p orbital along the axis of Vzz holds 0.63 electrons, and the two across it 0.48 each on average; Bi3's p orbital along the axis of Vzz holds 0.54 electrons, and the two across it 0.48 each on average. These counts move charge from anions to cations, so they compare only between sites with like neighbours, and to about 0.03 electron. In our tests an imbalance of under 0.2 electron followed the gradient poorly.", "Where the asymmetry is near 1, Vzz's sign and axis say little.", "The remaining notes are on the crystal's structure and ground state.", "Learned potentials relaxed some other structures of this formula and put them higher, and DFT didn't calculate them, so one may still be lower.", "The ground state's band edges weren't searched for again with spin–orbit coupling, so its gap with that may be too wide.", "In r²SCAN, a gap as narrow as this crystal's is often half the real one, or less.", "By the formula's charges, its Bi has a partly filled s shell, so in the real crystal those ions may split into two valences, and have no moments. In our tests the lowest forms of BaBiO₃, SrBiO₃ and BiO₂ had two Bi sites and no moments."]}, "run_times": {"this_property": ["r²SCAN single point with electric field gradients (60 atoms, 60 k-points, spin-polarised, 800 eV cutoff): 6.6 min on 16 vCPUs (AMD EPYC).", "r²SCAN single point (60 atoms, 60 k-points, spin-polarised): 2.2 min on 16 vCPUs (AMD EPYC).", "Together these used 2.4 vCPU-hours."]}}